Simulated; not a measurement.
{"formula": "Pt5Se4", "space_group": "P2_1/c", "property": "relaxed structure and ground state", "method": {"name": "AM05", "program": "VASP 6.6.1", "in_general": "The crystal is relaxed with density functional theory in VASP, a plane-wave PAW code, using AM05, a GGA functional, with spin. DFT starts from a learned potential's guess (PET-MAD or PET-OMat) where that lies near the starting structure, and from the starting structure too where the guess goes far. A few collinear magnetic orders are tried wherever a moment survives, and the relaxation keeps the starting symmetry unless such an order lowers it. All this is at 0 K, for perfectly ordered crystals, without zero-point energy, spin–orbit coupling, a Hubbard U or long-range dispersion forces. VASP gives the energies, forces and stresses, and our own optimiser moves the atoms and the cell, with the stress corrected for the finite cutoff."}, "structure": {"cell": {"a": 6.548, "b": 4.637, "c": 11.08, "beta": 101.3}, "sites": [["Pt", "2a", 0, 0, 0], ["Pt", "4e", 0.2227, 0.1635, 0.6734], ["Pt", "4e", 0.3317, 0.6669, 0.0024], ["Se", "4e", 0.0891, 0.1357, 0.3618], ["Se", "4e", 0.4852, 0.537, 0.3558]], "relaxed_in": "AM05", "starting_structure": "a measured one from the Crystallography Open Database", "before_relaxation": {"space_group": "P2_1/c", "cell": {"a": 6.577, "b": 4.61, "c": 11.122, "beta": 101.59}, "sites": [["Pt", "2a", 0, 0, 0], ["Pt", "4e", 0.223, 0.163, 0.674], ["Pt", "4e", 0.331, 0.67, 0.003], ["Se", "4e", 0.089, 0.132, 0.364], ["Se", "4e", 0.491, 0.532, 0.359]]}}, "values": {"volume_Å3_per_atom": 18.33, "density_g_per_cm3": 13.0, "formation_energy_eV_per_atom": -0.299, "band_gap_eV": 0.0, "magnetic_order": "none"}, "measured": ["Measured at an unlisted temperature: a = 6.577 Å, b = 4.610 Å, c = 11.122 Å and β = 101.59° (Matković and Schubert, Journal of the Less Common Metals, 1977; COD 9012387). The relaxed volume is 0.1% smaller. In the measured cell, the relaxed fractional coordinates put every atom within 0.06 Å of its measured place."], "notes_on_the_results": {"notes": ["Relaxed Pt₅Se₄: space group P2_1/c, 18 atoms in the primitive cell, 18.33 Å³ per atom, 13.00 g/cm³", "Neighbours: Pt1 has 2 Se at 2.43 Å and 4 Pt (2 at 2.66 and 2 at 2.67 Å). Pt2 has 4 Se (2 at 2.44, 1 at 2.56 and 1 at 2.59 Å) and 2 Pt at 2.64 and 2.67 Å [PtSe₄, with angles of 77 to 164°; 1 more Se at 3.39 Å]. Pt3 has 3 Se (1 at 2.44, 1 at 2.47 and 1 at 2.48 Å) and 3 Pt (1 at 2.64, 1 at 2.66 and 1 at 2.70 Å). Se1 has 4 Pt (1 at 2.43, 2 at 2.44 and 1 at 2.59 Å). Se2 has 4 Pt at 2.44 to 2.56 Å.", "Formation energy: −0.299 eV per atom, from fcc Pt (space group Fm-3m) and trigonal Se (space group P3_121).", "Magnetism: no moments. No lower state came from starting with parallel spins.", "Band gap (AM05): none, so it is a metal. The density of states at the Fermi level, averaged over about 0.1 eV, is 0.32 per eV per atom."]}, "run_times": {"this_calculation": ["VASP, AM05 single point, 4 runs (18 atoms): from 59 s (18 k-points, spin-polarised, light settings) to 3.2 min (150 k-points) on 32 vCPUs, summing to 8.1 min.", "The learned potential PET-OMat, finite-difference Hessian to precondition DFT's relaxation, 2 runs (18 atoms): 10 s each on 4 vCPUs (AMD EPYC).", "VASP, AM05 relaxation, 2 runs (18 atoms, 4 steps): 5.4 min (72 k-points) and 7.6 min (150 k-points) on 32 vCPUs (AMD EPYC).", "VASP, AM05 single point with band energies (18 atoms, 144 k-points, bands at 565 k-points): 17 min on 32 vCPUs (AMD EPYC).", "Together these used 20 vCPU-hours."]}}